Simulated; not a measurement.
{"series": "Capture at the levels of Ge_Si–H_i in 4H-SiC", "what_changes": "the charge", "about": "These values are gathered from the members' own records, and the series may have further members that aren't given here. A pair of members is compared in the methods that have both. The methods disagree on it if two put it in opposite orders, each by more than any stated margin, and it's otherwise too close to tell if one is within that margin. Signs are counted likewise. A percentage is null where the mean size is within the margin. Agreement between methods doesn't show that they're right.", "quantities": [{"quantity": "the level above the valence band, in eV", "methods_and_checks": ["DFT, in supercells of 120 to 224 sites, with the screened hybrid HSE06, r²SCAN with 1/ε∞ of exact exchange (DD-r²SCAN), the middle-range hybrid HISS and plain r²SCAN. Each has its own band edges and its own curves, along the line between the two charges' minima. A small v is a vacancy. HSE06's levels passed their lab check, missing 55 measured ones, mostly in Si, Ge and GaN, by 0.13 eV on average (10% of the gap), while HISS's and r²SCAN's failed it. HSE06's differences within a host missed by 0.14 eV, nearly their own mean size, its only three in oxides were about 0.4 eV too shallow, and no gate oxide or silicon nitride was checked."], "members": [{"member": "(+1/0)", "note": "It lies on the quasi-cubic site of Si. 0 is never the stable charge. Its own record has further notes.", "HSE06": 2.36, "DD-r²SCAN": 2.46, "HISS": 2.75, "r²SCAN": 1.89}, {"member": "(0/-1)", "note": "It lies on the quasi-cubic site of Si. 0 is never the stable charge. Its own record has further notes.", "HSE06": 1.22, "DD-r²SCAN": 1.34, "HISS": 1.49, "r²SCAN": 0.83}], "agreement": {"margin": 0.03, "all methods": {"on_each_member's_sign": {"agree": 2, "disagree": 0}, "on_each_pair's_order": {"disagree": 0}}, "DD-r²SCAN against HSE06": {"on_each_member's_sign": {"agree": 2, "disagree": 0}, "on_each_pair's_order": {"disagree": 0}, "mean_difference": 0.11, "mean_absolute_difference_as_percent_of_the_mean_size": 6.1, "mean_absolute_difference_in_changes_between_members_as_percent_of_their_mean_size": 1.8}, "HISS against HSE06": {"on_each_member's_sign": {"agree": 2, "disagree": 0}, "on_each_pair's_order": {"disagree": 0}, "mean_difference": 0.33, "mean_absolute_difference_as_percent_of_the_mean_size": 18.4, "mean_absolute_difference_in_changes_between_members_as_percent_of_their_mean_size": 10.5}, "r²SCAN against HSE06": {"on_each_member's_sign": {"agree": 2, "disagree": 0}, "on_each_pair's_order": {"disagree": 0}, "mean_difference": -0.43, "mean_absolute_difference_as_percent_of_the_mean_size": 24.0, "mean_absolute_difference_in_changes_between_members_as_percent_of_their_mean_size": 7.0}}}, {"quantity": "the mean of the two charges' relaxation energies, in eV", "methods_and_checks": ["DFT, in supercells of 120 to 224 sites, with the screened hybrid HSE06, r²SCAN with 1/ε∞ of exact exchange (DD-r²SCAN), the middle-range hybrid HISS and plain r²SCAN. Each has its own band edges and its own curves, along the line between the two charges' minima. A small v is a vacancy. These missed their lab check: 20 in HSE06, mostly in GaN, were too large by 0.17 eV on average (53% of their mean), as an offset and not a factor, though changes within a host were good to 28%."], "members": [{"member": "(+1/0)", "note": "It lies on the quasi-cubic site of Si. 0 is never the stable charge. Its own record has further notes. HSE06's, DD-r²SCAN's, HISS's and r²SCAN's rest on an extended curve.", "DD-r²SCAN": 2.16, "r²SCAN": 2.05}, {"member": "(0/-1)", "note": "It lies on the quasi-cubic site of Si. 0 is never the stable charge. Its own record has further notes.", "HSE06": 0.67, "DD-r²SCAN": 0.68, "HISS": 0.79, "r²SCAN": 0.57}]}, {"quantity": "the classical barrier to capturing an electron, in eV, where the level is in the gap and the curves give one under 2.5", "methods_and_checks": ["DFT, in supercells of 120 to 224 sites, with the screened hybrid HSE06, r²SCAN with 1/ε∞ of exact exchange (DD-r²SCAN), the middle-range hybrid HISS and plain r²SCAN. Each has its own band edges and its own curves, along the line between the two charges' minima. A small v is a vacancy. These missed their lab check: half of 16 in HSE06 were 0.12 to 2.3 eV where the measured activation energy is under 0.09, so a high one doesn't show that the real capture is slow."], "members": [{"member": "(+1/0)", "note": "It lies on the quasi-cubic site of Si. 0 is never the stable charge. Its own record has further notes. HSE06's, DD-r²SCAN's, HISS's and r²SCAN's rest on an extended curve."}, {"member": "(0/-1)", "note": "It lies on the quasi-cubic site of Si. 0 is never the stable charge. Its own record has further notes."}]}, {"quantity": "the classical barrier to capturing a hole, in eV, where the level is in the gap and the curves give one under 2.5", "methods_and_checks": ["DFT, in supercells of 120 to 224 sites, with the screened hybrid HSE06, r²SCAN with 1/ε∞ of exact exchange (DD-r²SCAN), the middle-range hybrid HISS and plain r²SCAN. Each has its own band edges and its own curves, along the line between the two charges' minima. A small v is a vacancy. These missed their lab check: half of 16 in HSE06 were 0.12 to 2.3 eV where the measured activation energy is under 0.09, so a high one doesn't show that the real capture is slow."], "members": [{"member": "(+1/0)", "note": "It lies on the quasi-cubic site of Si. 0 is never the stable charge. Its own record has further notes.", "HSE06": 0.03, "DD-r²SCAN": 0.03, "HISS": 0.03}, {"member": "(0/-1)", "note": "It lies on the quasi-cubic site of Si. 0 is never the stable charge. Its own record has further notes. DD-r²SCAN's, HISS's and r²SCAN's rest on an extended curve.", "r²SCAN": 0.05}]}]}